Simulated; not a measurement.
{"formula": "TlCuO", "space_group": "I-4m2", "property": "refractive index and optical absorption", "method": {"name": "r²SCAN by independent particles, moved to HSE06's gap, without excitons, local fields, phonons or spin–orbit coupling", "program": "dft", "known_error": "In our tests on 54 crystals with direct gaps over 1.2 eV, it missed the refractive index measured below the gap by 3% on average, while Abbe numbers were about a quarter too high, and absorption near the edge was often only half the measured."}, "notes": ["If p, d or f levels of Tl form a band edge, spin–orbit coupling mixes them, which can brighten a weak or forbidden transition, though not one that parity forbids, and can shrink the spread between polarisations.", "The onsets share the error of HSE06's gap. In our tests on 56 compounds of Tl, Pb or Bi, HSE06 without spin–orbit coupling missed the measured gap by 0.5 eV on average, and was usually too wide.", "Coordinates of k are in the reciprocal axes of the conventional cell.", "The remaining notes are on the crystal's structure and ground state.", "r²SCAN binds monovalent Cu in oxides too weakly against divalent Cu and the metal, by about 0.1 eV for each Cu atom in our test against measurement. So it makes Cu₂O unstable against CuO and Cu, though the real one is stable.", "r²SCAN puts Cu's and Ag's filled d levels too high, so such a compound's gap is typically 0.8 to 1.5 eV too narrow, and can close.", "With spin–orbit coupling a gap in r²SCAN is usually too narrow, so it needn't be nearer the real one than the gap without."], "caution": "Some of these results are doubtful; see the notes after them.", "values": {"refractive_index_at_long_wavelengths": 2.77, "electronic_permittivity": 7.66, "refractive_index_at_589_nm": 3.4, "refractive_index_at_589_nm_by_polarisation": {"across c": 3.61, "along c": 2.93}, "birefringence_at_long_wavelengths": 0.299, "birefringence_at_589_nm": 0.683, "abbe_number": null, "onset_of_direct_absorption_at_1_per_μm_eV": 1.84, "onset_above_band_gap_eV": 0.38, "onset_of_direct_absorption_at_10_per_μm_eV": 2.24, "direct_absorption_at_589_nm_per_μm": 5.9, "efficiency_of_an_ideal_solar_cell_0.5_μm_thick_by_direct_absorption_percent": 20.6}, "structure": {"cell": {"a": 8.64, "c": 6.106}, "sites": [["Tl", "8i", 0.2899, 0, 0.0022], ["Cu", "8g", 0.353, 0.353, 0], ["O", "8i", 0.2849, 0, 0.4039]], "relaxed_in": "r²SCAN", "starting_structure": "a calculated one, made by putting other elements into a structure from the Materials Project or the Crystallography Open Database and relaxing it with the learned potential PET-OMat"}, "ground_state": {"method": "r²SCAN", "program": "dft", "energy_above_hull_meV_per_atom": 16, "magnetic_order": "none"}, "notes_on_the_results": {"notes": ["Every transition is moved up by 0.66 eV, which makes the least direct gap 1.69 eV, as in HSE06. The band gap in HSE06 is 1.46 eV, and without phonons nothing is absorbed between the two.", "The transition across r²SCAN's least direct gap, at the zone-boundary point k = (0.5, 0.5, 0.5), is forbidden or nearly so: its Kane energy 2|p|²/m is under 0.01 eV. The first transition at that point whose mean Kane energy is 1 eV or more lies 0.52 eV higher.", "Some polarisation reaches 1 per μm at 1.81 eV, and at 1.95 eV all of them do, a spread of 0.14 eV. By axis, it is first reached at 1.81 eV across c and 1.95 eV along c.", "Up to 9 eV, the mean ε₂, smoothed by 0.1 eV, has a peak of 9.5 at 3.8 eV.", "Light of 589 nm lies above the direct gap, so the index there is the real part of a complex one, which we haven't tested and which can change fast with the wavelength. The mean index rises by 0.1383 from 656 to 486 nm, for an Abbe number of 17.4, which doesn't count, since the crystal absorbs at or near those wavelengths.", "Sunlight (AM1.5G) offers 30.6 mA/cm² above the band gap of 1.46 eV, of which a film 500 nm thick on a mirror, with no reflection at its front, absorbs 19.5 by direct transitions. With only the radiative loss of a perfect absorber with that gap, a film's efficiency would be 20.6%.", "Spin–orbit coupling, which is left out, narrows the least direct gap by 0.11 eV, and may move the onsets by as much."]}, "run_times": {"this_property": ["HSE06 single point with band energies (12 atoms, 5×5×5 k-mesh, bands at 6 k-points): 75 s on 16 vCPUs (AMD EPYC).", "r²SCAN single point with independent-particle optics (12 atoms, 160 k-points, 80-point k-mesh for the optics, 121 bands, k·p interpolation between the k-points): 72 s on 4 vCPUs (Intel Xeon).", "r²SCAN single point with independent-particle optics (12 atoms, 160 k-points, 1 k-point for the optics, 18 empty bands): 35 s on 4 vCPUs (Intel Xeon).", "Together these used 27 vCPU-minutes."]}}